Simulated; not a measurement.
{"formula": "RbAuBr2Cl", "space_group": "I4/mmm", "property": "Mössbauer parameters", "of": {"nucleus": "197Au"}, "method": {"name": "r²SCAN+rVV10", "program": "dft", "known_error": "Those of linear gold(I) were 11 to 38% too small, and those of square-planar gold(III) up to 1.9 mm/s off, most of all where the measured one is near zero."}, "notes": ["Spin–orbit coupling is left out, which can move the gradients at and beside Au. In our tests it moved some heavy elements' by next to nothing, and Bi's in Bi₂Se₃ by over half."], "caution": "The crystal's structure or ground state is in some doubt; see the notes after the results.", "structure": {"cell": {"a": 7.596, "c": 10.71}, "sites": [["Rb", "4d", 0, 0.5, 0.25], ["Au", "2a", 0, 0, 0], ["Au", "2b", 0, 0, 0.5], ["Br", "8h", 0.2318, 0.2318, 0], ["Cl", "4e", 0, 0, 0.2836]], "relaxed_in": "r²SCAN+rVV10", "starting_structure": "a calculated one from the Open Quantum Materials Database"}, "values": {"sites": {"Au1": {"isomer_shift_mm_per_s": null, "quadrupole_splitting_mm_per_s": 0.31, "Vzz_1e21_V_per_m2": 2.94, "asymmetry": 0, "Vzz_axis": "along c"}, "Au2": {"isomer_shift_mm_per_s": null, "quadrupole_splitting_mm_per_s": -3.32, "Vzz_1e21_V_per_m2": -31.3, "asymmetry": 0, "Vzz_axis": "along c (towards a neighbouring Cl)"}}}, "ground_state": {"method": "r²SCAN+rVV10", "program": "dft", "energy_above_hull_meV_per_atom": 0, "magnetic_order": "none"}, "notes_on_the_results": {"notes": ["The parameters are for atoms at rest. Velocities are for the γ ray of 77.3 keV. The splitting has the sign of eQVzz, for the ground level's tabulated quadrupole moment Q of +547 mb (Stone, IAEA, INDC(NDS)-0833, 2021). A site's number counts its element's sites in the structure's order.", "At Au1 the isomer shift comes out as −0.18 mm/s.", "At Au2 the isomer shift comes out as −0.42 mm/s.", "By Löwdin's projections in the DFT code, Au1's d orbitals hold 9.45 electrons, and dxy + dx²−y² − (dxz + dyz)/2 − dz² is −0.40, with z along the axis of Vzz; Au2's d orbitals hold 9.56 electrons, and dxy + dx²−y² − (dxz + dyz)/2 − dz² is +0.23, with z along the axis of Vzz. These counts move charge from anions to cations, so they compare only between sites with like neighbours, and to about 0.03 electron. A positive imbalance makes Vzz more positive, but uneven p orbitals, which aren't counted, often outweigh it.", "The isomer shift is against a source in Pt, from the density at the nucleus by a straight line that is fitted to the measured shifts of 12 sites. It misses those by nearly a fifth of their range, so the shift isn't given as a value.", "The remaining notes are on the crystal's structure and ground state.", "In r²SCAN+rVV10, a gap as narrow as this crystal's is often half the real one, or less."]}, "run_times": {"this_property": ["r²SCAN+rVV10 single point with electric field gradients (10 atoms, 5×5×5 k-mesh): 40 s on 4 vCPUs (Intel Xeon).", "r²SCAN+rVV10 single point (10 atoms, 5×5×5 k-mesh): 25 s on 4 vCPUs (Intel Xeon).", "Together these used 4.3 vCPU-minutes."]}}